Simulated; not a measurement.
{"formula": "ZnMn3Cr8S16", "space_group": "R3m", "property": "electric field gradients and quadrupole couplings", "method": {"name": "r²SCAN", "program": "dft", "known_error": "In our tests on 74 crystals, none a known magnet or with a U, 83 quadrupole couplings lay typically 10% from the measured ones, but small ones can be far off, and in four salts with nearly degenerate d orbitals Fe's Mössbauer splittings were mostly 1.6 to 3 times too large."}, "notes": ["The gradients are for atoms at rest. Vzz is the tensor's principal value of largest size. A coupling is the size of eQVzz/h, for the isotope's tabulated quadrupole moment Q (Stone, IAEA, INDC(NDS)-0833, 2021). A site's number counts its element's sites in the structure's order.", "The gradients are those of the magnetic state, whose order, uneven filling of the orbitals or slight distortion can give a site a gradient or an asymmetry that the structure's symmetry forbids. Where it makes a site's atoms differ, the largest is given. An NQR line leaves out the hyperfine field of that order, which would split it.", "The remaining notes are on the crystal's structure and ground state.", "r²SCAN can choose the wrong magnetic order, or give one to a crystal that really has none."], "caution": "The crystal's structure or ground state is in some doubt; see the notes after the results.", "values": {"sites": {"Zn": {"Vzz_1e21_V_per_m2": 0.026, "asymmetry": 0.0, "isotope": "67Zn", "quadrupole_coupling_size_MHz": 0.076, "highest_NQR_line_MHz": 0.023}, "Mn1": {"Vzz_1e21_V_per_m2": -0.08, "asymmetry": 0.0, "Vzz_axis": "along c (towards a neighbouring S)", "isotope": "55Mn", "quadrupole_coupling_size_MHz": 0.636, "highest_NQR_line_MHz": 0.191}, "Mn2": {"Vzz_1e21_V_per_m2": -0.105, "asymmetry": 0.0, "Vzz_axis": "along c (towards a neighbouring S)", "isotope": "55Mn", "quadrupole_coupling_size_MHz": 0.836, "highest_NQR_line_MHz": 0.251}, "Mn3": {"Vzz_1e21_V_per_m2": 0.088, "asymmetry": 0.0, "Vzz_axis": "along c (towards a neighbouring S)", "isotope": "55Mn", "quadrupole_coupling_size_MHz": 0.703, "highest_NQR_line_MHz": 0.211}, "Cr1": {"Vzz_1e21_V_per_m2": -0.86, "asymmetry": 0.0, "isotope": "53Cr", "quadrupole_coupling_size_MHz": 3.13, "highest_NQR_line_MHz": 1.57}, "Cr2": {"Vzz_1e21_V_per_m2": -1.0, "asymmetry": 0.0, "isotope": "53Cr", "quadrupole_coupling_size_MHz": 3.61, "highest_NQR_line_MHz": 1.81}, "Cr3": {"Vzz_1e21_V_per_m2": -0.95, "asymmetry": 0.28, "isotope": "53Cr", "quadrupole_coupling_size_MHz": 3.44, "highest_NQR_line_MHz": 1.74}, "Cr4": {"Vzz_1e21_V_per_m2": -0.93, "asymmetry": 0.27, "isotope": "53Cr", "quadrupole_coupling_size_MHz": 3.38, "highest_NQR_line_MHz": 1.71}, "S1": {"Vzz_1e21_V_per_m2": 0.42, "asymmetry": 0.0, "isotope": "33S", "quadrupole_coupling_size_MHz": 0.7, "highest_NQR_line_MHz": 0.35}, "S2": {"Vzz_1e21_V_per_m2": 0.61, "asymmetry": 0.0, "isotope": "33S", "quadrupole_coupling_size_MHz": 1.02, "highest_NQR_line_MHz": 0.508}, "S3": {"Vzz_1e21_V_per_m2": 0.39, "asymmetry": 0.0, "isotope": "33S", "quadrupole_coupling_size_MHz": 0.654, "highest_NQR_line_MHz": 0.327}, "S4": {"Vzz_1e21_V_per_m2": 3.05, "asymmetry": 0.0, "isotope": "33S", "quadrupole_coupling_size_MHz": 5.12, "highest_NQR_line_MHz": 2.56}, "S5": {"Vzz_1e21_V_per_m2": 0.42, "asymmetry": 0.07, "isotope": "33S", "quadrupole_coupling_size_MHz": 0.707, "highest_NQR_line_MHz": 0.354}, "S6": {"Vzz_1e21_V_per_m2": 0.42, "asymmetry": 0.04, "isotope": "33S", "quadrupole_coupling_size_MHz": 0.701, "highest_NQR_line_MHz": 0.35}, "S7": {"Vzz_1e21_V_per_m2": 3.15, "asymmetry": 0.04, "isotope": "33S", "quadrupole_coupling_size_MHz": 5.29, "highest_NQR_line_MHz": 2.64}, "S8": {"Vzz_1e21_V_per_m2": 0.54, "asymmetry": 0.25, "isotope": "33S", "quadrupole_coupling_size_MHz": 0.914, "highest_NQR_line_MHz": 0.462}}}, "structure": {"cell": {"a": 7.123, "c": 34.903}, "sites": [["Zn", "3a", 0, 0, 0], ["Mn", "3a", 0, 0, 0.125], ["Mn", "3a", 0, 0, 0.4997], ["Mn", "3a", 0, 0, 0.6249], ["Cr", "3a", 0, 0, 0.3123], ["Cr", "3a", 0, 0, 0.8121], ["Cr", "9b", 0.167, 0.833, 0.8963], ["Cr", "9b", 0.1675, 0.8325, 0.3953], ["S", "3a", 0, 0, 0.1932], ["S", "3a", 0, 0, 0.4315], ["S", "3a", 0, 0, 0.6927], ["S", "3a", 0, 0, 0.9328], ["S", "9b", 0.1518, 0.8482, 0.2692], ["S", "9b", 0.1519, 0.8481, 0.7687], ["S", "9b", 0.1798, 0.8202, 0.0222], ["S", "9b", 0.1816, 0.8184, 0.5228]], "relaxed_in": "r²SCAN", "starting_structure": "a guess, made by putting other elements into another crystal's structure, and relaxing or resizing it with learned potentials"}, "ground_state": {"method": "r²SCAN", "program": "dft", "energy_above_hull_meV_per_atom": 1, "magnetic_order": "ferrimagnetic", "kind_of_order_is_decided_in_this_method": false}, "notes_on_the_results": {"notes": ["By Löwdin's projections, Mn1's d orbitals hold 5.37 electrons, and dxy + dx²−y² − (dxz + dyz)/2 − dz² is 0.00, with z along the axis of Vzz; Mn2's d orbitals hold 5.32 electrons, and dxy + dx²−y² − (dxz + dyz)/2 − dz² is 0.00, with z along the axis of Vzz; Mn3's d orbitals hold 5.37 electrons, and dxy + dx²−y² − (dxz + dyz)/2 − dz² is 0.00, with z along the axis of Vzz. These counts move charge from anions to cations, so they compare only between sites with like neighbours, and to about 0.03 electron. A positive imbalance makes Vzz more positive, but uneven p orbitals, which aren't counted, often outweigh it.", "The remaining notes are on the crystal's structure and ground state.", "The magnetic order is undecided, since the lowest states are too close to rank with confidence.", "The gap depends on the order: in r²SCAN and on the same k-points, another state, with opposed spins and no net moment, has a gap that is 0.24 eV wider.", "Without a U, the gap in r²SCAN of a compound with moments on an open d shell can be several times too narrow."]}, "run_times": {"this_property": ["r²SCAN single point with electric field gradients (28 atoms, 98 k-points, spin-polarised): 77 s on 16 vCPUs (AMD EPYC).", "r²SCAN single point (28 atoms, 98 k-points, spin-polarised): 94 s on 16 vCPUs (AMD EPYC).", "Together these used 46 vCPU-minutes."]}}